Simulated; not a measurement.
{"formula": "Sc2PtZn", "space_group": "P4/mmm", "property": "optical response and colour of a metal", "method": {"name": "r²SCAN", "program": "dft", "known_error": "In our tests on 21 metals, its reflectance near 633 nm missed the measured one by 4 percentage points in the median, but by 19 to 28 in copper, TiN and AuAl₂, and in an earlier test by 38 in VN."}, "notes": ["The spectrum is that of independent particles, without local fields or spin–orbit coupling. The free electrons' damping isn't calculated, but taken as 0.1 eV. The transitions between bands are smeared by 0.1 eV, and their lifetimes, which would smooth peaks and dips, are left out.", "A reflectance is a flat surface's at normal incidence, and the colour is that of its mirror reflection in daylight. They and ε are means over polarisations. The film is free-standing and has that mean ε, and the sunlight is AM1.5G. The sphere is far smaller than the wavelength, and a value for a range is a mean over photon energy.", "The lowest plasmon is taken as the first energy at which ε₁ rises through zero with an ε₂ under 2, or under 5 if that zero is sharp. The strongest peak of energy loss can lie far higher. Over 8 eV ε₁ often grazes zero, so the plasmon can be many eV wide, and another zero could have counted. Its energy hasn't been tested against measurement."], "values": {"unscreened_plasma_energy_of_free_electrons_eV": 4.73, "least_unscreened_plasma_energy_over_polarisations_eV": 4.35, "polarisation_of_plasmon_and_onset": "along c", "lowest_plasmon_eV": 12.92, "interband_onset_eV": null, "reflectance_percent": {"450 nm": 37, "550 nm": 47, "633 nm": 56, "650 nm": 57}, "permittivity_at_633_nm": {"ε1": -5.2, "ε2": 13}, "interband_ε2": {"0.5 eV": 71, "0.75 eV": 31, "1 eV": 19, "1.25 eV": 18, "1.5 eV": 18, "2 eV": 12, "3 eV": 7.5, "5 eV": 13}, "plasmonic_quality_−ε1/ε2_at_633_nm": 0.39, "colour_CIELAB": {"L*": 75, "a*": 4, "b*": 12, "C*": 13}, "sunlight_absorbed_by_an_opaque_piece_percent": 43, "daylight_through_a_10_nm_film_percent": 39, "width_of_hyperbolic_range_eV": 0.0, "absorption_of_a_small_sphere_in_water_um2_per_um3": {"400 to 700 nm": 24, "700 to 1350 nm": 7.2}, "mean_interband_ε2_from_800_to_2500_nm": 27}, "structure": {"cell": {"a": 4.637, "c": 3.329}, "sites": [["Sc", "2e", 0, 0.5, 0.5], ["Pt", "1a", 0, 0, 0], ["Zn", "1c", 0.5, 0.5, 0]], "relaxed_in": "r²SCAN", "starting_structure": "a calculated one from the Open Quantum Materials Database"}, "ground_state": {"method": "r²SCAN", "program": "dft", "energy_above_hull_meV_per_atom": 0, "magnetic_order": "none"}, "notes_on_the_results": {"notes": ["The free electrons' plasma energy is 4.73 eV (4.3 across c and 5.4 along c). The plasmon is given for light polarised along c, where the crystal conducts best. That polarisation's ε₁ first rises through zero at 2.29 eV, but with an ε₂ of 7.8 that is too damped to count as a plasmon. The lowest zero that is sharp, or has little loss, is the plasmon at 12.92 eV.", "Up to 8 eV, the mean ε₂ of the transitions between bands has a local peak of 13 at 5.0 eV. For light polarised along c, the ε₂ of the transitions between bands is already over 1 at 0.3 eV, the lowest energy that is looked at, so no onset is given. A clear window, in which it stays under 1 just above the plasmon, is looked for only where the plasmon lies under 5 eV.", "At 633 nm, depending on the polarisation, it reflects 57% across c and 55% along c, a contrast of 2 points.", "Between 0.5 and 5 eV, a small sphere of it in water absorbs with its most prominent peak at 3.08 eV, where its cross-section for each volume is 29 μm² per μm³ and ε is 1.0 + 7.3i for the polarisation that absorbs most. By 5 eV that cross-section has risen further, to 36. The sphere's plasmon needs ε₁ near −3.5 and a small ε₂.", "From 2.29 eV to 2.75 eV, ε₁ is negative for one polarisation and positive for another, and that is the widest of several such stretches. But to count as hyperbolic it has to be larger in size than ε₂ in both, and no such range is 0.05 eV wide. Within that stretch it comes nearest at 2.48 eV, where ε is −1.7 + 9.3i across c and 1.4 + 7.5i along c."]}, "run_times": {"this_property": ["r²SCAN single point with independent-particle optics (4 atoms, 800 k-points, 200-point k-mesh for the optics, 64 bands, k·p interpolation between the k-points): 24 s on 4 vCPUs (AMD EPYC)."]}}